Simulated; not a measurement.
{"formula": "MnMoO4", "space_group": "C2/m", "property": "relaxed structure and ground state", "method": {"name": "rev-vdW-DF2", "program": "VASP 6.6.1", "in_general": "The crystal is relaxed with density functional theory in VASP, a plane-wave PAW code, using rev-vdW-DF2, a nonlocal van der Waals functional, with spin. DFT starts from a learned potential's guess (PET-MAD or PET-OMat) where that lies near the starting structure, and from the starting structure too where the guess goes far. A few collinear magnetic orders are tried wherever a moment survives, and the relaxation keeps the starting symmetry unless such an order lowers it. All this is at 0 K, for perfectly ordered crystals, without zero-point energy, spin–orbit coupling or a Hubbard U. VASP gives the energies, forces and stresses, and our own optimiser moves the atoms and the cell, with the stress corrected for the finite cutoff.", "caveats": ["This functional's exchange is a GGA's, which makes a magnetic insulator's gap far too narrow, or closes it. In our test rev-vdW-DF2 gave NiCl₂ 1.0 eV, where HSE06 gave 4.2."]}, "notes": ["This functional's exchange is a GGA's, which makes a magnetic insulator's gap far too narrow, or closes it. In our test rev-vdW-DF2 gave NiCl₂ 1.0 eV, where HSE06 gave 4.2."], "caution": "Some of these results are doubtful; see the notes after them.", "values": {"volume_Å3_per_atom": 14.05, "density_g_per_cm3": 4.23, "formation_energy_eV_per_atom": -1.941, "band_gap_eV": 1.33, "least_direct_gap_eV": 1.37, "magnetic_order": "antiferromagnetic", "net_spin_moment_μB_per_formula_unit": 0.0, "largest_atomic_spin_moment_μB": 3.91}, "structure": {"cell": {"a": 10.452, "b": 9.455, "c": 7.136, "beta": 107}, "sites": [["Mn", "4g", 0, 0.1844, 0], ["Mn", "4i", 0.206, 0, 0.3629], ["Mo", "4h", 0, 0.2493, 0.5], ["Mo", "4i", 0.2691, 0, 0.9051], ["O", "4i", 0.1409, 0, 0.0372], ["O", "4i", 0.1972, 0, 0.6465], ["O", "8j", 0.0428, 0.1523, 0.3057], ["O", "8j", 0.1355, 0.345, 0.0286], ["O", "8j", 0.141, 0.3547, 0.6095]], "relaxed_in": "rev-vdW-DF2", "starting_structure": "a measured one from the Crystallography Open Database", "before_relaxation": {"space_group": "C2/m", "cell": {"a": 10.469, "b": 9.516, "c": 7.143, "beta": 106.28}, "sites": [["Mn", "4g", 0, 0.183, 0], ["Mn", "4i", 0.2047, 0, 0.3613], ["Mo", "4h", 0, 0.2516, 0.5], ["Mo", "4i", 0.2707, 0, 0.905], ["O", "4i", 0.1413, 0, 0.0365], ["O", "4i", 0.2029, 0, 0.6534], ["O", "8j", 0.0416, 0.1545, 0.3096], ["O", "8j", 0.1355, 0.3496, 0.0302], ["O", "8j", 0.1369, 0.3548, 0.6083]]}}, "measured": ["Measured at an unlisted temperature: a = 10.469 Å, b = 9.516 Å, c = 7.143 Å and β = 106.28° (Abrahams and Reddy, Journal of Chemical Physics 43, 2533, 1965; COD 1527061). The relaxed volume is 1.3% smaller. In the measured cell, the relaxed fractional coordinates put every atom within 0.07 Å of its measured place."], "notes_on_the_results": {"notes": ["Relaxed MnMoO₄: space group C2/m, 24 atoms in the primitive cell, 14.05 Å³ per atom, 4.23 g/cm³", "Neighbours: Mn1 and Mn2 have 6 O at 2.05 to 2.25 Å [MnO₆ octahedron, angles 78 to 99°]. Mo1 and Mo2 have 4 O at 1.76 to 1.85 Å [MoO₄ tetrahedron, angles 105 to 120°]. O1 has 1 Mo at 1.85 Å and 3 Mn (1 at 2.22 and 2 at 2.25 Å). O2, O4 and O5 have 1 Mo at 1.76 to 1.78 Å and 1 Mn at 2.05 to 2.07 Å (Mo–O–Mn 154 to 165°). O3 has 1 Mo at 1.82 Å and 2 Mn at 2.12 and 2.18 Å. The shortest Mn–Mn distance is 3.34 Å and Mn–Mo 3.52 Å.", "Formation energy: −1.941 eV per atom, from antiferromagnetic γ-Mn (space group I4/mmm, not its usual form), bcc Mo (space group Im-3m) and O₂ molecules.", "Magnetism: antiferromagnetic, with no net moment. Spins are opposed in half of the Mn1–Mn2 pairs at 3.34 Å and in all of the Mn1–Mn1 pairs at 3.49 Å. The spins form alternating (110) layers, 2.7 to 4.2 Å apart. The moments within atomic spheres, whose radii are about 0.4 of each atom's shortest bond and so grow with it, are Mn1 ±3.90, Mn2 ±3.91, Mo1 ±0.04, Mo2 ±0.04 μB.", "No state is clearly lower than this one, of those found from 14 collinear starts. On the structure relaxed from parallel spins, rougher runs with fewer k-points give the states these energies in meV per Mn, by the share of pairs that are opposed: half of Mn1–Mn2 at 3.35 Å, half of Mn2–Mn2 at 5.10 Å and all at 5.24 Å, −27; half of Mn1–Mn2 at 3.35 Å, all of Mn2–Mn2 at 5.10 Å and none at 5.24 Å, −26; none of Mn1–Mn2 at 3.35 Å, all of Mn2–Mn2 at 5.10 Å and none at 5.24 Å, −26; all of Mn1–Mn2 at 3.35 Å, none of Mn2–Mn2 at 5.10 Å and all at 5.24 Å, −25; this order (half of Mn1–Mn2 at 3.35 Å, all of Mn2–Mn2 at 5.10 Å and all at 5.24 Å), −24; parallel, 0. With each relaxed and with the full k-points, this state lies 25 meV per Mn below parallel spins. The list leaves out further states, from −24 up.", "This order shifts atoms by up to 0.01 Å, which is averaged out in the structure above.", "Band gap (rev-vdW-DF2): 1.33 eV, indirect, from a point near k = (0.27, 0.09, 0.31) to Γ. The least direct gap is 1.37 eV, at a point near k = (0.27, 0.09, 0.24). Here k is in the reciprocal axes of the conventional cell."]}, "run_times": {"this_calculation": ["The learned potential PET-OMat, first guess at the structure, which DFT may not use (24 atoms): 8 s on 4 vCPUs (AMD EPYC).", "VASP, rev-vdW-DF2 single point, 24 runs (spin-polarised): from 2.1 min (24 atoms, 30 k-points, light settings) to 40 min (48 atoms, 48 k-points) on 32 vCPUs, summing to 3.2 h.", "The learned potential PET-OMat, finite-difference Hessian to precondition DFT's relaxation, 4 runs: from 13 s (24 atoms) to 21 s (48 atoms) on 4 vCPUs (AMD EPYC), summing to 69 s.", "VASP, rev-vdW-DF2 relaxation, 4 runs (spin-polarised): from 7.4 min (24 atoms, 18 k-points, 3 steps) to 27 min (48 atoms, 8 k-points, 3 steps) on 32 vCPUs, summing to 57 min.", "VASP, rev-vdW-DF2 single point with band energies (24 atoms, 96 k-points, bands at 192 k-points, spin-polarised): 37 min on 32 vCPUs (Intel Xeon).", "Together these used 154 vCPU-hours."]}}